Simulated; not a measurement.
{"material": "amorphous SiO₂/largely crystalline HfO₂ with an oxide layer of 50% Ag and 50% Mg", "family": "dipole layers between amorphous silica and largely crystalline hafnia", "design": {"dopant": "Mg", "codopant": "Ag", "share": 50}, "added_cations_1e14_per_cm2": {"Ag": 3.63, "Mg": 3.63}, "method": "Learned potentials made this structure. NEP89 quenched the two films, and PET-MAD relaxed them, and then, with every mass set to 25 u, melted the middle of the stack at 5000 K, held it at 3200 K for 4.5 ps, cooled it to 1400 K in 9 ps and then to 100 K, and relaxed it. r²SCAN at 500 eV (PAW, Γ point, dipole correction) then relaxed it for up to 12 steps, towards 0.12 eV/Å. Atoms tagged 0 stayed where the potentials put them, and those tagged 2 moved as one body. The undoped stacks' and crystalline oxides' values were calculated beforehand in the DFT code, with the same PAW files. A threshold shift is the vacuum step of a blank, which is the same stack with a layer of HfO₂, less this stack's.", "check_against_measurements": "This method missed its check: for six elements, differences between mean shifts were 0.32 V off, where 0.25 was allowed and predicting no change gives 0.44. That supports a large change's direction, and not its size. The other quantities are unchecked. No measured shift was compared for Ag.", "limits": "There is no silicon channel, gate metal or fixed charge, and the layer was put at the interface by hand. The potentials have no explicit long-range electrostatics. PET-MAD's energies favour large dipoles more than r²SCAN's do, so it probably exaggerates differences between layers. The slab's free faces can set its gap. The melt's height is fixed by an assumed volume for each oxide, which the added thickness mostly repeats.", "note": "This is one small glass. Its step scatters from glass to glass by 0.6 to 1.2 V, depending on the layer, so only the mean of many is a prediction. A state's shares are as the DFT code divides it among the atoms, and another division would give other shares.", "zero_of_the_shifts": "The blank only adds HfO₂ to HfO₂, which should shift nothing, yet its vacuum step lies 0.26 ± 0.05 V from that of the stack with no layer, for an unknown cause. So the zero of these shifts is unsure by about that much, and those from the blank were mostly more negative than the measured ones.", "threshold_shift_of_all_cells_V": {"mean": -0.776, "standard_error": 0.081, "cells": 123, "mean_from_the_stack_with_no_layer": -0.506}, "r2SCAN": {"vacuum_step_hafnia_less_silica_eV": -2.299, "slab_gap_eV": 2.938, "highest_filled_state_shares": {"O": 0.57, "Si": 0.02, "Hf": 0.0, "Mg": 0.01, "Ag": 0.4}, "lowest_empty_state_shares": {"O": 0.46, "Si": 0.02, "Hf": 0.23, "Mg": 0.02, "Ag": 0.27}, "threshold_shift_V": 0.917, "largest_force_left_eV_per_angstrom": 0.104, "dopants": {"Ag": {"effective_coordination_number": 3.34, "oxygen_bond_angstrom": 2.328, "share_of_its_oxygens_on_Si": 0.79, "share_of_its_oxygens_on_Hf": 0.29}, "Mg": {"effective_coordination_number": 3.48, "oxygen_bond_angstrom": 1.943, "share_of_its_oxygens_on_Si": 0.75, "share_of_its_oxygens_on_Hf": 0.25}}, "Si_O_Si_bridges": 40, "oxygens_on_one_Si": 16, "O_O_bonds": 0}, "structure_from_the_learned_potentials": {"cell_angstrom": [10.5, 10.5, 28.0], "elements": "O O O O O O O O Si O Si O O O Si O Si O O Si O Si O O Si Si Si O O O Si O O O Si O Si O O O Si O O O O O O O O Si Si Si Si O Si O O O O Si O O Si O Si O Si O O O Si Si Hf O O Hf Hf O O O O Hf O O O O O Hf O Hf O O O O Hf O O Hf O Hf O Hf O O O O O O Hf O O O O Hf Hf Hf O Hf O O Hf O O O Hf O Hf O O O Hf Hf O O Hf O Hf O O O Hf O Hf O Mg Ag O Ag Mg O Mg O O O Ag Mg Ag O", "tags": "00101010110110110010100000011110010101010110100010100010111100111010101121212222121221211112112121121212221122221211212211212212212211211112121111111111111111", "positions_angstrom": [[5.346, 7.885, 5.33], [6.791, 5.822, 5.73], [9.363, 9.405, 12.362], [0.037, 2.566, 6.546], [5.956, 6.474, 11.422], [3.437, 4.273, 7.964], [8.146, 5.011, 12.243], [1.665, 0.792, 5.577], [1.779, 10.296, 11.344], [5.913, 3.841, 11.716], [1.586, 2.216, 6.34], [7.268, 4.961, 9.733], [0.39, 0.338, 10.68], [2.336, 8.826, 7.076], [7.13, 10.17, 9.136], [1.814, 3.608, 9.801], [7.77, 0.373, 6.178], [4.191, 5.452, 5.706], [3.513, 3.661, 12.835], [1.474, 7.513, 7.552], [5.808, 0.36, 9.84], [8.383, 5.905, 6.0], [7.542, 0.557, 7.774], [5.347, 9.317, 7.526], [9.937, 8.491, 5.79], [5.214, 8.133, 8.64], [2.143, 9.734, 5.715], [9.86, 3.446, 16.159], [4.989, 8.774, 12.358], [4.298, 8.11, 9.908], [9.385, 0.127, 11.339], [5.153, 6.782, 7.725], [8.458, 3.424, 7.865], [1.398, 3.186, 14.533], [2.932, 2.97, 8.779], [3.103, 0.142, 10.416], [5.375, 6.476, 6.128], [7.32, 8.713, 14.423], [8.534, 5.994, 7.625], [1.663, 8.658, 11.414], [9.028, 3.075, 6.367], [5.609, 2.654, 14.142], [9.895, 4.696, 9.587], [8.937, 9.77, 5.879], [0.344, 3.582, 11.892], [9.098, 7.178, 5.253], [3.725, 9.862, 5.274], [1.899, 6.135, 6.772], [8.42, 10.322, 10.058], [8.52, 4.809, 8.735], [4.736, 7.54, 11.406], [2.922, 4.879, 6.534], [5.168, 9.394, 5.897], [10.449, 7.977, 7.244], [7.734, 9.566, 15.722], [0.84, 8.941, 5.01], [6.753, 8.551, 9.184], [8.76, 1.453, 12.048], [0.523, 0.972, 15.794], [0.692, 2.572, 15.803], [6.382, 10.398, 5.464], [2.355, 1.893, 7.726], [1.97, 7.206, 10.764], [4.159, 2.357, 9.592], [4.95, 2.976, 12.676], [8.192, 1.866, 5.67], [4.47, 1.015, 10.442], [2.261, 3.598, 5.742], [1.803, 7.292, 9.129], [8.988, 4.465, 5.515], [0.655, 4.468, 10.577], [6.857, 5.114, 11.318], [3.811, 2.382, 22.564], [1.337, 5.982, 17.248], [2.522, 4.136, 22.934], [2.681, 9.344, 18.865], [1.146, 4.134, 21.464], [0.024, 9.385, 21.168], [7.804, 5.878, 20.974], [7.798, 9.38, 20.973], [6.55, 5.741, 17.279], [3.808, 9.382, 22.565], [3.996, 7.9, 18.452], [5.277, 5.884, 21.167], [4.962, 7.633, 22.986], [6.497, 4.148, 19.35], [2.55, 9.383, 20.982], [5.182, 4.111, 17.714], [1.49, 9.114, 17.157], [0.031, 4.45, 17.766], [4.133, 2.537, 16.983], [7.768, 7.631, 22.926], [6.634, 0.62, 19.365], [1.536, 7.59, 19.394], [1.145, 7.636, 21.466], [6.889, 8.916, 17.034], [2.517, 0.633, 22.936], [5.294, 7.317, 17.006], [4.695, 7.291, 15.199], [3.814, 5.882, 22.562], [8.883, 0.848, 18.268], [6.397, 4.134, 21.459], [1.209, 0.594, 19.132], [10.208, 7.635, 22.99], [4.964, 4.133, 22.987], [2.52, 7.636, 22.938], [8.976, 3.967, 18.931], [1.308, 4.33, 19.347], [9.056, 9.382, 22.557], [2.554, 5.886, 20.981], [0.026, 2.385, 21.168], [5.272, 9.385, 21.169], [3.81, 4.001, 19.154], [9.058, 2.384, 22.558], [5.555, 1.534, 15.747], [0.028, 0.059, 17.509], [4.96, 0.634, 22.989], [2.817, 2.252, 18.723], [7.767, 0.636, 22.922], [10.207, 0.634, 22.986], [0.075, 7.587, 16.82], [7.349, 0.613, 15.648], [7.77, 4.136, 22.935], [6.89, 7.608, 19.301], [6.39, 0.635, 21.457], [7.8, 2.392, 20.974], [7.754, 9.453, 18.874], [0.029, 5.886, 21.173], [10.211, 4.132, 22.988], [1.44, 2.828, 17.286], [1.143, 0.634, 21.464], [9.058, 5.882, 22.56], [9.329, 6.2, 17.679], [9.588, 8.853, 18.368], [6.392, 7.634, 21.456], [4.015, 5.687, 17.264], [2.665, 5.931, 18.829], [3.743, 0.515, 18.729], [10.408, 7.152, 14.927], [2.552, 2.381, 20.982], [7.789, 5.768, 18.869], [5.274, 2.385, 21.169], [7.695, 2.334, 18.825], [6.671, 2.728, 17.176], [8.976, 3.298, 12.3], [3.789, 5.591, 13.995], [3.327, 6.707, 11.582], [2.582, 0.04, 14.753], [9.241, 8.273, 13.817], [4.689, 10.343, 15.304], [1.852, 2.599, 12.759], [4.825, 1.479, 11.973], [1.004, 5.96, 11.149], [9.345, 9.326, 15.938], [0.732, 5.285, 14.236], [5.3, 8.826, 14.203], [6.87, 0.109, 12.549], [1.933, 0.626, 12.716]]}, "structure_after_r2SCAN": {"cell_angstrom": [10.5, 10.5, 28.0], "elements": "O O O O O O O O Si O Si O O O Si O Si O O Si O Si O O Si Si Si O O O Si O O O Si O Si O O O Si O O O O O O O O Si Si Si Si O Si O O O O Si O O Si O Si O Si O O O Si Si Hf O O Hf Hf O O O O Hf O O O O O Hf O Hf O O O O Hf O O Hf O Hf O Hf O O O O O O Hf O O O O Hf Hf Hf O Hf O O Hf O O O Hf O Hf O O O Hf Hf O O Hf O Hf O O O Hf O Hf O Mg Ag O Ag Mg O Mg O O O Ag Mg Ag O", "tags": "00101010110110110010100000011110010101010110100010100010111100111010101121212222121221211112112121121212221122221211212211212212212211211112121111111111111111", "positions_angstrom": [[5.346, 7.885, 5.33], [6.791, 5.822, 5.73], [9.282, 9.23, 12.34], [0.037, 2.566, 6.546], [5.917, 6.372, 11.411], [3.437, 4.273, 7.964], [8.102, 4.928, 12.283], [1.665, 0.792, 5.577], [1.729, 10.217, 11.287], [5.887, 3.739, 11.775], [1.586, 2.216, 6.34], [7.271, 4.881, 9.756], [0.309, 0.214, 10.675], [2.336, 8.826, 7.076], [7.1, 10.16, 9.117], [1.802, 3.578, 9.808], [7.77, 0.373, 6.178], [4.191, 5.452, 5.706], [3.421, 3.536, 12.75], [1.474, 7.513, 7.552], [5.738, 0.311, 9.775], [8.383, 5.905, 6.0], [7.542, 0.557, 7.774], [5.347, 9.317, 7.526], [9.937, 8.491, 5.79], [5.214, 8.133, 8.64], [2.143, 9.734, 5.715], [9.609, 3.17, 15.989], [4.938, 8.656, 12.345], [4.287, 8.076, 9.896], [9.326, 0.02, 11.39], [5.153, 6.782, 7.725], [8.458, 3.424, 7.865], [1.269, 2.908, 14.522], [2.932, 2.97, 8.779], [3.033, 0.092, 10.342], [5.375, 6.476, 6.128], [7.118, 8.394, 14.355], [8.534, 5.994, 7.625], [1.656, 8.586, 11.419], [9.028, 3.075, 6.367], [5.405, 2.465, 14.155], [9.901, 4.703, 9.564], [8.937, 9.77, 5.879], [0.282, 3.524, 11.868], [9.098, 7.178, 5.253], [3.725, 9.862, 5.274], [1.899, 6.135, 6.772], [8.331, 10.34, 10.107], [8.52, 4.809, 8.735], [4.703, 7.438, 11.362], [2.922, 4.879, 6.534], [5.168, 9.394, 5.897], [10.449, 7.977, 7.244], [7.482, 9.244, 15.667], [0.84, 8.941, 5.01], [6.751, 8.534, 9.183], [8.754, 1.32, 12.187], [0.18, 0.652, 15.623], [0.423, 2.243, 15.683], [6.382, 10.398, 5.464], [2.355, 1.893, 7.726], [1.936, 7.139, 10.75], [4.139, 2.339, 9.601], [4.867, 2.844, 12.65], [8.192, 1.866, 5.67], [4.408, 0.955, 10.392], [2.261, 3.598, 5.742], [1.777, 7.257, 9.126], [8.988, 4.465, 5.515], [0.626, 4.426, 10.57], [6.827, 5.015, 11.333], [3.458, 1.993, 22.494], [1.026, 5.6, 17.182], [2.169, 3.746, 22.864], [2.341, 8.982, 18.806], [0.793, 3.745, 21.394], [-0.329, 8.995, 21.097], [7.45, 5.488, 20.903], [7.445, 8.99, 20.902], [6.236, 5.36, 17.216], [3.455, 8.993, 22.494], [3.67, 7.552, 18.422], [4.924, 5.494, 21.096], [4.609, 7.243, 22.915], [6.151, 3.767, 19.289], [2.197, 8.993, 20.911], [4.832, 3.747, 17.655], [1.184, 8.786, 17.096], [-0.302, 4.081, 17.675], [3.81, 2.15, 16.938], [7.415, 7.242, 22.855], [6.321, 0.228, 19.296], [1.182, 7.208, 19.32], [0.792, 7.246, 21.396], [6.63, 8.554, 16.959], [2.164, 0.243, 22.865], [5.013, 6.974, 17.006], [4.465, 7.006, 15.189], [3.461, 5.493, 22.492], [8.58, 0.497, 18.188], [6.044, 3.745, 21.389], [0.883, 0.222, 19.078], [9.855, 7.246, 22.919], [4.611, 3.744, 22.916], [2.167, 7.246, 22.867], [8.635, 3.575, 18.816], [0.959, 3.949, 19.272], [8.703, 8.993, 22.486], [2.2, 5.497, 20.91], [-0.327, 1.996, 21.098], [4.919, 8.996, 21.099], [3.466, 3.626, 19.093], [8.705, 1.994, 22.487], [5.304, 1.232, 15.675], [-0.266, -0.243, 17.372], [4.607, 0.245, 22.918], [2.485, 1.864, 18.659], [7.414, 0.246, 22.851], [9.854, 0.244, 22.915], [-0.215, 7.244, 16.799], [7.091, 0.29, 15.597], [7.416, 3.747, 22.864], [6.552, 7.23, 19.215], [6.036, 0.245, 21.386], [7.447, 2.002, 20.903], [7.471, 9.08, 18.803], [-0.324, 5.496, 21.102], [9.858, 3.743, 22.917], [1.064, 2.391, 17.244], [0.79, 0.245, 21.394], [8.705, 5.492, 22.489], [9.025, 5.85, 17.658], [9.303, 8.531, 18.307], [6.039, 7.245, 21.385], [3.711, 5.356, 17.24], [2.326, 5.558, 18.76], [3.42, 0.142, 18.726], [10.174, 6.876, 14.894], [2.199, 1.991, 20.912], [7.46, 5.378, 18.786], [4.921, 1.996, 21.098], [7.363, 1.941, 18.759], [6.347, 2.368, 17.13], [8.928, 3.194, 12.328], [3.638, 5.399, 13.908], [3.301, 6.608, 11.525], [2.42, -0.188, 14.629], [9.038, 8.011, 13.732], [4.455, 10.019, 15.326], [1.76, 2.495, 12.705], [4.771, 1.366, 11.929], [0.965, 5.911, 11.162], [9.088, 9.02, 15.91], [0.64, 5.058, 14.22], [5.103, 8.537, 14.202], [6.767, -0.152, 12.471], [1.893, 0.55, 12.652]]}, "run_times": ["melt and quench of 2 cells with the learned potential PET-MAD, 64 runs (158 atoms): 2,712 to 5,168 s each on 4 vCPUs (AMD EPYC, Intel Xeon).", "r²SCAN relaxation, 124 runs (158 atoms): 103 to 993 s each on 16 vCPUs (AMD EPYC, Intel Xeon).", "HSE06 single point, 3 runs (158 atoms): 887 to 1,082 s each on 16 vCPUs (Intel Xeon)."]}